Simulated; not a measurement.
{"formula": "CaMnF5", "space_group": "P2_1/c", "property": "altermagnetism and spin splitting", "method": {"name": "r²SCAN+U (U = 1.7 eV on Mn)", "program": "dft", "known_error": "Its classing of a given order agreed with a second analysis for all 137 antiferromagnets in our tests, and r²SCAN overstated the largest splitting by 40% in the one metal that we set against photoemission (Yang et al., arXiv:2405.12575)."}, "notes": ["These values belong to the calculated collinear order, which may well not be the real one, and another order would have others.", "In the calculated order, spins are opposed in all of the Mn–Mn pairs at 3.97 Å and in none at 5.42 Å. The real crystal's pattern can be another.", "The remaining notes are on the crystal's structure and ground state.", "In our tests on five chlorides and bromides, the gap in r²SCAN with a U was up to 1.5 eV too narrow. We have tested no fluoride, whose gap may be several eV too narrow.", "r²SCAN+U can choose the wrong magnetic order, or give one to a crystal that really has none."], "structure": {"cell": {"a": 5.425, "b": 9.94, "c": 7.934, "beta": 111.22}, "sites": [["Ca", "4e", 0.0292, 0.0196, 0.255], ["Mn", "4e", 0.3804, 0.2468, 0.5981], ["F", "4e", 0.1, 0.1205, 0.5562], ["F", "4e", 0.1361, 0.1123, 0.0034], ["F", "4e", 0.324, 0.1949, 0.3333], ["F", "4e", 0.3429, 0.6358, 0.364], ["F", "4e", 0.3874, 0.6085, 0.8075]], "relaxed_in": "r²SCAN+U (U = 1.7 eV on Mn)", "starting_structure": "a calculated one from the Alexandria database"}, "values": {"is_altermagnet": true, "largest_spin_moment_within_a_sphere_μB": 3.26, "wave_type": "d", "mean_splitting_in_the_top_1_eV_of_filled_states_eV": 0.005, "mean_splitting_in_the_bottom_1_eV_of_empty_states_eV": 0.001, "largest_splitting_in_those_filled_states_eV": 0.017, "is_clearly_below_other_sorts_of_order": false, "best_other_order_less_best_altermagnet_meV_per_magnetic_atom": null}, "ground_state": {"method": "r²SCAN+U", "program": "dft", "energy_above_hull_meV_per_atom": 0, "magnetic_order": "antiferromagnetic"}, "notes_on_the_results": {"notes": ["It is an altermagnet, of d-wave type. No translation or inversion takes one spin's atoms to the other's, but a twofold screw rotation does. So the two spins' bands are split, with a sign that changes across two surfaces through Γ. Of the orders that were searched, the best that isn't an altermagnet came out no higher than it. That compares the best order of each sort on the structure and k-points of the search's rougher runs, and so leaves out what each gains by relaxing. The two oppose about the same shares of the near pairs of spins, so a list of orders by those shares may show them as one. An order that alternates from cell to cell is no altermagnet. For each of the 7 distinct ways to double the cell, the one that is most like this order was also run, with no atom moved from this order's own relaxed structure. The lowest of those, which alternates across the (010) planes, lies within 0.5 meV per Mn of it, which is too close to rank.", "The splittings leave out spin–orbit coupling, and are between each band and the same band of the other spin at its k-point. A mean splitting is over a mesh of 251 k-points that is skewed to keep off the planes where symmetry allows no splitting. The largest splitting found in the top 1 eV of the filled states is 0.017 eV, between −0.07 and −0.06 eV from the valence top, at a point near k = (0.19, 0.4, 0.37). Bands are paired in order of energy, which understates a splitting where they cross. Here k is in the reciprocal axes of the conventional cell."]}, "run_times": {"this_property": ["r²SCAN+U single point with band energies (28 atoms, 108 k-points, bands at 125 k-points, spin-polarised): 2.0 min on 16 vCPUs (Intel Xeon).", "r²SCAN+U single point, 8 runs (spin-polarised): from 15 s (28 atoms, 48 k-points) to 46 s (56 atoms, 24 k-points) on 16 vCPUs, summing to 4.3 min.", "Together these used 1.7 vCPU-hours."]}}